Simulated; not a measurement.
{"formula": "Sc3Cu4Ge2Si2", "space_group": "Immm", "property": "relaxed structure and formation energy", "method": {"name": "r²SCAN", "program": "dft", "known_error": "On alloys and other crystals with few anions or none in our tests, it missed measured formation enthalpies by 0.05 eV per atom and volumes by 1.5% on average. Its competing phases and elements may have used any of our builds. Put on one zero, their energies agreed within 0.13 meV per atom in nine of ten, but about one magnetic run in fifty ended in another state."}, "notes": ["A learned potential took the relaxation's first steps, and DFT finished it. No distortion of lower symmetry was looked for, except any that an order of spins or orbitals brings, so the crystal may be unstable against one.", "The hull is built from a list of measured and predicted phases of these elements, in the same method. Most of those were relaxed by a learned potential and then loosely by DFT, which in a few left the potential's cell as it was.", "In our tests the cohesive energies of 22 transition metals missed by 0.4 eV per atom on average, and a compound carries its elements' errors in proportion.", "The states at the Fermi level are averaged over about 0.1 eV.", "A label such as Sc1 counts that element's sites, in the structure's order.", "The formation energy is relative to hcp Sc (ferromagnetic in r²SCAN, unlike the real metal; the moments lower that metal by about 40 meV per Sc atom), fcc Cu, diamond Ge and diamond Si."], "values": {"formation_energy_eV_per_atom": -0.619, "energy_above_hull_meV_per_atom": 31, "cohesive_energy_eV_per_atom": 4.69, "band_gap_eV": 0.0, "states_at_fermi_level_per_eV_per_atom": 0.21, "unenhanced_sommerfeld_coefficient_mJ_per_K2_per_mol_of_atoms": 0.49, "density_g_per_cm3": 5.79, "volume_Å3_per_atom": 15.39, "magnetic_order": "none", "dimensions_of_bonding": 3, "is_polar": false, "nearest_neighbours_Å": {"Cu–Si": 2.33, "Cu–Ge": 2.45, "Sc–Si": 2.85, "Sc–Cu": 2.86}, "neighbours": {"Sc1": "4 Si at 2.85 Å, 2 Ge at 2.86 Å, 8 Cu at 3.21 Å and 4 Sc at 3.63 Å", "Sc2": "6 Cu (4 at 2.86 and 2 at 3.00 Å), 4 Si at 2.86 Å, 2 Ge at 2.87 Å and 3 Sc (1 at 3.33 and 2 at 3.63 Å) [2 more Ge at 3.44 Å]", "Cu": "1 Si at 2.33 Å, 3 Ge (2 at 2.45 and 1 at 2.50 Å), 1 Cu at 2.50 Å and 5 Sc (2 at 2.86, 1 at 3.00 and 2 at 3.21 Å) [2 more Cu at 3.06 Å]", "Ge": "6 Cu (4 at 2.45 and 2 at 2.50 Å) and 3 Sc (1 at 2.86 and 2 at 2.87 Å)", "Si": "2 Cu at 2.33 Å, 1 Si at 2.39 Å and 6 Sc (2 at 2.85 and 4 at 2.86 Å)"}, "shortest_distances_of_other_pairs_Å": {"Ge–Ge": 3.89, "Ge–Si": 3.91}, "lowest_mixture_of_other_formulas": [{"formula": "Sc3Cu4Ge4", "space_group": "Immm", "share_of_atoms": 0.5, "formation_energy_eV_per_atom": -0.614, "structure_is_from": "the Materials Project"}, {"formula": "Sc3Cu4Si4", "space_group": "Immm", "share_of_atoms": 0.5, "formation_energy_eV_per_atom": -0.652, "structure_is_from": "the Materials Project"}], "energy_above_that_mixture_meV_per_atom": 14}, "structure": {"cell": {"a": 3.987, "b": 6.449, "c": 13.165}, "sites": [["Sc", "2a", 0, 0, 0], ["Sc", "4j", 0.5, 0, 0.3737], ["Cu", "8l", 0, 0.3065, 0.3335], ["Ge", "4i", 0, 0, 0.2174], ["Si", "4h", 0, 0.1853, 0.5]], "relaxed_in": "r²SCAN", "before_relaxation": {"source": "a calculated one from the Open Quantum Materials Database", "space_group": "Immm", "cell": {"a": 4.009, "b": 6.485, "c": 13.266}, "sites": [["Sc", "2a", 0, 0, 0], ["Sc", "4j", 0.5, 0, 0.3744], ["Cu", "8l", 0, 0.3058, 0.3336], ["Ge", "4i", 0, 0, 0.2175], ["Si", "4h", 0, 0.1854, 0.5]]}}, "notes_on_the_results": {"notes": ["The crystal lies 31 meV per atom above another structure of this formula, one from OQMD in space group Immm too but with its atoms arranged differently. That structure has a formation energy of −0.651 eV per atom and 15.2 Å³ per atom, and is listed with 11 atoms in its primitive cell. On its own mesh of k-points, that structure's gap is zero in r²SCAN.", "No lower state came from starting with parallel spins."]}, "run_times": {"relaxation_and_ground_state": ["The learned potential PET-MAD, first guess at the structure, which DFT may not use (11 atoms): 14 s on 4 vCPUs (AMD EPYC).", "r²SCAN single point, 5 runs (11 atoms): from 14 s (192 k-points, light settings) to 32 s (540 k-points) on 4 vCPUs (Intel Xeon), summing to 2.0 min.", "r²SCAN relaxation (11 atoms, 240 k-points, 5 steps): 5 s on 16 vCPUs (AMD EPYC).", "r²SCAN single point with band energies (11 atoms, 240 k-points, bands at 210 k-points): 6 s on 16 vCPUs (AMD EPYC).", "Together these used 12 vCPU-minutes."]}}